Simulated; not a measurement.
{"property": "XPS core-level shifts at a defect", "host": "bixbyite In₂O₃", "formula": "In2O3", "space_group": "Ia-3", "defect": "C on a site of O next to W on a site of In", "symbol": "C_O–W_In(+1)", "charge": 1, "series": ["Core-level shifts of W in bixbyite In₂O₃", "Core-level shifts of the host's atoms around a guest on a site of O next to W on a site of In in bixbyite In₂O₃"], "method": "Every value is calculated by DFT, and not measured, in the plane-wave PAW program VASP 6.6.1. The cell has 160 sites, on a lattice from r²SCAN in our DFT code, with one mean-value k-point, a cutoff of 410 eV and the PAW files C, In_d, O and W_sv. The start is the lowest state of this charge in an earlier search of many sites, shapes and spins, in r²SCAN and HSE06. Its relaxation is in the meta-GGA r²SCAN, as a closed shell. That state's bonds, charges and core levels are used to choose at most three atoms, within 5.5 Å of the defect. On that structure, r²SCAN, the screened hybrid HSE06 and the GGA PBEsol give each one's binding energy as the difference of two total energies (ΔSCF), without and with a whole core hole. Its electron leaves the cell, the valence electrons relax, and the atoms and the other core electrons are held. The hole has no spin, and there is no spin–orbit coupling. Such an energy holds a constant of the PAW file, so only its shift is given, from a reference in the same supercell. Our own code aligns each cell with the perfect one by its far atoms' core levels, and takes out the potential of a charged defect's images, as Kumagai and Oba's point charges (Phys. Rev. B 89, 195205) in the crystal's calculated static permittivity. Bader charges are from critic2, with the smooth valence density summed in the whole density's basins, so they can differ from all-electron ones. The warm-ups start from neutral atoms' density, which in a charged cell draws a harmless warning from VASP's mixer (BRMIX).", "definitions": "A positive shift is to a higher binding energy. It's that between two peaks of one sample, with one Fermi level, in the limit of few defects. A defect that moves the Fermi level also moves all the peaks together, which isn't counted. A charged defect's own potential is counted, with no screening by free carriers or by a nearby defect of the other sign. The initial-state part is from the Kohn–Sham core level in the ground state, and the screening part is the rest, which is negative where the electrons screen the hole better than at the reference. The final state is the one that an SCF with a closed shell reached, and there are no satellites, widths or intensities. Few atoms lie beside a dilute defect, so a shift doesn't show that its peak could be seen. A small v is a vacancy.", "lab_check": "This method missed its lab check, whose mark was a mean miss of 25%. On 36 shifts of a host's atom with one or two known bonds changed, r²SCAN's mean miss was 0.63 eV, or 56% of the measured shifts' mean size (59% in HSE06 and 52% in PBEsol). Of the 34 that were measured at 0.3 eV or more, it gave 33 the right sign and 1 almost no shift, but it gave the smaller shift of Si–H in silicon the wrong sign. All are lines of O, C, Si, Ge or As, so no metal's line was checked, and none was measured at a lone defect in a bulk crystal. They are of the same bond at a surface, at an interface or in a film, where its strain, screening and charge differ. Our shift was too large in 13 of the 14 where our defect was charged (mostly O–H), and too small in 15 of the 22 where it was neutral. On 6 shifts between two forms of a guest, mostly in heavily doped or implanted samples, r²SCAN's mean miss was 2.55 eV (89%), with every sign right. Most of that miss is from two shifts in SiO₂ between forms of opposite charge, which it made about 2.5 times too large.", "known_error": "In our tests in r²SCAN, a cell about twice as large moved 35 shifts at 16 charged defects by a mean 0.02 eV (1.5% of their mean size) and at most 0.08, and 12 shifts at 6 neutral ones by a mean 0.04 eV (6%) and at most 0.15, at a deep defect in silicon. A cutoff of 600 eV with harder PAW files for the light elements moved 20 shifts by a mean 0.01 eV (0.7%). Like atoms' core levels in the perfect cells differ by up to 0.04 eV, and mostly by under 0.01, so a shift of under 0.1 eV means little. Searching 61 defects again, with three times the random moves, found a lower state at 7 of their 183 stable charges (4%).", "lines": [{"line": "C 1s", "atom": "C1", "which": "the defect's own C", "neighbours_in_r²SCAN": "1 W at 1.82 Å and 3 In at 2.27 to 2.35 Å", "Bader_charge_in_r²SCAN_e": -1.31, "against": "the line of C_O(+2) in the same crystal", "no_value": {"r²SCAN": "Its reference gave no value. With the core hole, the electrons didn't pass our tests of convergence."}}, {"line": "W 4f", "atom": "W2", "which": "the defect's own W", "neighbours_in_r²SCAN": "1 C at 1.82 Å and 5 O at 1.94 to 2.39 Å", "Bader_charge_in_r²SCAN_e": 2.53, "against": "the line of W_In(+3) in the same crystal", "shift_eV": {"r²SCAN": -2.6, "HSE06": -2.89, "PBEsol": -2.34}, "agreement_between_methods": "The three methods agree on the sign. They span 0.55 eV, or 21% of their mean size.", "parts_in_r²SCAN_eV": {"initial_state": -2.47, "screening": -0.13}, "alignment_and_images_included_in_r²SCAN_eV": -0.57, "reference_sites_in_r²SCAN": [{"neighbours": "6 O at 1.88 to 2.11 Å", "Bader_charge_e": 3.01}], "shift_in_r²SCAN_in_a_cell_of_320_sites_eV": -2.57}, {"line": "O 1s", "atom": "O3", "which": "the O whose bonds the defect changes most, or one of several such, which is on or near a site of its own, 1.9 Å from the nearest part of the defect", "neighbours_in_r²SCAN": "1 W at 1.94 Å and 3 In at 2.26 to 2.39 Å", "Bader_charge_in_r²SCAN_e": -1.23, "against": "the line of O in the perfect crystal", "shift_eV": {"r²SCAN": 0.94, "HSE06": 0.95, "PBEsol": 0.9}, "agreement_between_methods": "The three methods agree on the sign. They span 0.05 eV, or 5% of their mean size.", "parts_in_r²SCAN_eV": {"initial_state": 1.06, "screening": -0.12}, "alignment_and_images_included_in_r²SCAN_eV": 0.26, "reference_sites_in_r²SCAN": [{"neighbours": "4 In at 2.13 to 2.23 Å", "Bader_charge_e": -1.29}], "shift_in_r²SCAN_in_a_cell_of_320_sites_eV": 0.95}], "structure_in_r²SCAN": {"shape": "One C lies on a 4-fold site of O, with 1 W at 1.82 Å, 3 In at 2.27 to 2.35 Å and 2 O at 2.71 to 2.83 Å. One W lies on a 6-fold site of In, with 1 C at 1.82 Å and 5 O at 1.94 to 2.39 Å. Those two atoms are 1.82 Å apart. The site of In that holds W is of kind 2 of 2, which has 6 O at 2.13 to 2.23 Å in the perfect crystal.", "largest_force_eV_per_Å": 0.03, "triplet_above_the_closed_shell_at_this_structure_and_k_point_eV": 1.87, "nearest_and_most_shifted_atoms": {"columns": "atom, x, y and z (Å from the defect's middle), Bader charge (e), and initial-state shift (eV; C 1s, In 3d, O 1s and W 4f) from its own site in the perfect crystal, or for one of the defect's own atoms from its reference", "rows": ["C1 0.407 0.442 0.687 -1.31 -5.24", "W2 -0.406 -0.442 -0.686 +2.53 -2.47", "O3 -1.670 0.865 -1.374 -1.23 +1.06", "O4 -1.399 -1.579 0.573 -1.24 +0.93", "O5 0.744 -1.890 -1.362 -1.24 +0.96", "O6 0.869 0.616 -2.102 -1.29 +0.44", "In7 2.059 -0.181 2.106 +1.84 +0.19", "In8 -0.472 2.000 2.091 +1.85 +0.29", "In9 1.716 2.021 -0.451 +1.86 +0.46", "O10 -1.907 -1.729 -2.037 -1.29 +0.19", "O11 3.271 1.070 0.654 -1.27 +0.23", "O12 0.859 1.049 3.578 -1.28 +0.08", "O13 0.948 3.373 1.116 -1.28 +0.24", "O14 0.942 -1.739 3.075 -1.28 +0.23", "O15 -1.917 0.663 3.079 -1.28 +0.24", "O16 -1.825 3.004 0.651 -1.28 +0.27", "In17 -0.449 2.027 -3.039 +1.93 +0.50", "In18 -0.521 -3.048 -3.006 +1.93 +0.47", "In19 -3.351 2.023 -0.413 +1.93 +0.48", "O20 -4.492 0.599 -1.636 -1.27 +0.48"]}, "references": {"C_O(+2)": "One C lies between the sites, with 2 O at 1.28 to 1.31 Å and 2 In at 2.21 to 2.59 Å. A 4-fold site of O is empty, 2.30 Å from the C. Of the host's other atoms, these have drawn apart: In–O from 2.23 to 3.11 Å and O–In from 2.18 to 2.90 Å.", "W_In(+3)": "One W lies on a 6-fold site of In, with 6 O at 1.88 to 2.11 Å. The site of In that holds W is of kind 2 of 2, which has 6 O at 2.13 to 2.23 Å in the perfect crystal."}, "primitive_cell_Å": ["5.0785 5.0785 5.0785", "5.0785 -5.0785 -5.0785", "-5.0785 5.0785 -5.0785"], "supercell_matrix": [[-1, 1, 0], [-1, -1, -2], [-1, -2, -1]], "nearest_image_Å": 14.4}, "run_times": ["r²SCAN relaxation in VASP, with core levels and a triplet's single point, 3 runs (160 atoms): 1,483 to 2,293 s each on 16 vCPUs (AMD EPYC).", "r²SCAN relaxation of the perfect cell in VASP, with core levels and Bader charges (160 atoms): 545 s on 16 vCPUs (AMD EPYC).", "r²SCAN single point in VASP, and its Bader charges in critic2, 4 runs (160 atoms): 471 to 1,185 s each on 16 vCPUs (AMD EPYC, Intel Xeon).", "r²SCAN single points without a core hole and with each, in VASP, from a semilocal warm-up, 4 runs (160 atoms): 1,473 to 5,791 s each on 16 vCPUs (AMD EPYC).", "r²SCAN single points without a core hole and with each, in VASP, from a semilocal warm-up, 4 runs (160 to 320 atoms): 1,691 to 9,156 s each on 32 vCPUs (AMD EPYC, Intel Xeon).", "HSE06 single point without a core hole, in VASP, from a semilocal warm-up, 3 runs (160 atoms): 1,614 to 2,649 s each on 16 vCPUs (AMD EPYC, Intel Xeon).", "HSE06 single point with a core hole, in VASP, from a semilocal warm-up, 4 runs (160 atoms): 1,697 to 3,463 s each on 16 vCPUs (AMD EPYC, Intel Xeon).", "PBEsol single points without a core hole and with each, in VASP, from a semilocal warm-up, 3 runs (160 atoms): 446 to 996 s each on 16 vCPUs (AMD EPYC).", "PBEsol single point without a core hole, in VASP, from a semilocal warm-up (160 atoms): 215 s on 16 vCPUs (AMD EPYC).", "r²SCAN relaxation in VASP, with core levels and a triplet's single point, 2 runs (320 atoms): 3,488 to 5,413 s each on 32 vCPUs (AMD EPYC, Intel Xeon).", "r²SCAN relaxation of the perfect cell in VASP, with core levels (320 atoms): 1,387 s on 32 vCPUs (AMD EPYC).", "r²SCAN relaxation in VASP, with no result: 32,564 s on 32 vCPUs (AMD EPYC)."]}